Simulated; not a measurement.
{"material": "amorphous Hf₇₈Ba₂₂ oxide", "nominal_atomic_percent": {"Ba": 7.91, "Hf": 28.06, "O": 64.03}, "how_its_cells_were_made": "The learned potential PET-MAD-S 1.6 cooled 6 melts of about 100 atoms (starting temperature 4400 to 4500 K) at 97 to 99 K/ps, with its pressure corrected to DFT's, to 45% of their starting temperature, and then to 300 K in a few ps. VASP, in r²SCAN+rVV10 without spin, then relaxed each glass's atoms and volume at 0 K. Springs kept the hot anions from pairing. So fast a quench leaves more disorder than a real glass has, and the composition may really crystallise or unmix.", "cells": 6, "density": {"method": "The volume that VASP's r²SCAN+rVV10 gave after the learned potential's quench.", "known_error": "It was 4% from the measured density (root mean square) in 45 oxide glasses and dense films.", "g_per_cm3": 8.19}, "thermal_conductivity": {"method": "Calculated by the harmonic theory of Allen and Feldman, in r²SCAN+rVV10 without spin, by our plane-wave PAW DFT code. That relaxed each cell's atoms again at its volume, to 0.003 eV/Å, and found its force constants by perturbation theory, at 500 eV and Γ. They were interpolated to 4×4×4 wavevectors, with the long-ranged forces of the Born charges. A mode's diffusivity sums its couplings to the others by the heat flux, and we gave that sum's delta function a Gaussian's standard deviation of 0.97 to 1 meV, which is four spacings of the lower half of the modes. The modes have Bose–Einstein statistics, and the structure is frozen at every temperature. Anharmonicity, the long free paths of sound waves, any electrons' heat and a film's interfaces are left out.", "known_error": "It usually reads low, and it failed its check on films. For about 55 bulk oxide glasses at room temperature, it gave a median 0.8 of the measured value, and 0.65 to 1.1 for eight in ten. About a quarter of those were measured as diffusivities, which we multiplied by our own heat capacities. For 19 oxide and nitride films the median was 0.8 too, but that range was 0.5 to 1.6, and it predicted the changes between one laboratory's films no better than assuming none. In–Zn and In–Ga–Zn oxides read 0.45 to 0.75, and no oxide of Hf or Zr could be checked. Other temperatures are nearly unchecked, and the cold values can be much lower still, as Si₃N₄'s was at 100 K.", "numerical_tests": "In tests on three to fourteen oxide cells each, other k-points, a higher cutoff or HSE06 moved the value at 300 K by under 2%. Twice the atoms moved Al₂O₃'s by 2%, and SiO₂'s by −1 ± 8%. VASP's force constants, with our own sum, agreed within 3% in two cells.", "cautions": ["Some of these results are doubtful; see the notes after them."], "at_300_k_w_per_m_k": 0.668, "its_standard_error_over_the_cells": 0.01, "by_cell_at_300_k_w_per_m_k": {"1": 0.672, "2": 0.677, "3": 0.668, "4": 0.696, "5": 0.624, "6": 0.667}, "thermal_diffusivity_at_300_k_mm2_per_s": 0.297, "by_temperature_w_per_m_k": {"100 K": 0.361, "150 K": 0.476, "200 K": 0.561, "250 K": 0.623, "300 K": 0.668, "400 K": 0.723, "500 K": 0.753, "600 K": 0.771}, "notes_on_the_results": {"cautions": ["In cells 3 and 4, some interpolated modes away from Γ are imaginary, and are left out."]}}, "minimum_thermal_conductivity": {"method": "Cahill and Pohl's formula, for comparison, with the speeds of sound from Voigt's averages of VASP's r²SCAN+rVV10 elastic constants. For those a learned potential proposed how the ions follow a strain.", "known_error": "For about 75 oxides and nitrides, the value at 300 K was a median 1.0 times the measured one, and 0.7 to 1.6 for eight in ten. Such cells' Young's moduli average about a fifth under the measured ones, so the speeds are probably a tenth low.", "longitudinal_and_transverse_speeds_km_per_s": [4.1, 2.14], "at_300_k_w_per_m_k": 0.73, "at_high_temperature_w_per_m_k": 0.79}, "thermodynamics": {"method": "Our harmonic sums over the same r²SCAN+rVV10 modes of our DFT code, at constant volume.", "known_error": "They weren't checked against measurements. They leave out anharmonicity, expansion, the glass transition and the configurational entropy.", "heat_capacity_j_per_g_k": {"100 K": 0.129, "150 K": 0.182, "200 K": 0.223, "250 K": 0.252, "300 K": 0.274, "400 K": 0.302, "500 K": 0.317, "600 K": 0.326}, "vibrational_entropy_at_300_k_j_per_k_and_mole_of_atoms": 23.0, "zero_point_energy_mev_per_atom": 62.1}, "vibrations": {"method": "Our sums over the same harmonic r²SCAN+rVV10 modes and Allen–Feldman diffusivities of our DFT code, with the cells pooled. A participation ratio is 1 where all atoms share a mode's energy equally.", "known_error": "They weren't checked against measurements. In four cells of various glasses, VASP's wavenumbers agreed within about 5 cm⁻¹ (root mean square). So small a cell describes the lowest band poorly, and overstates a localised mode's participation ratio.", "columns": ["per cent of the modes", "their mean diffusivity in mm²/s", "per cent of the conductivity at 300 K", "their mean participation ratio at Γ", "per cent of the infrared intensity at Γ, by the Born charges of every cell"], "by_wavenumber_per_cm": {"0 to 50": [3.3, 0.618, 8.6, 0.16, 0.2], "50 to 100": [11.4, 0.402, 19.5, 0.24, 1.0], "100 to 150": [11.4, 0.339, 16.1, 0.27, 2.0], "150 to 200": [9.2, 0.25, 9.3, 0.32, 3.1], "200 to 250": [7.9, 0.198, 6.1, 0.32, 5.4], "250 to 300": [6.4, 0.226, 5.4, 0.28, 10.3], "300 to 350": [6.3, 0.268, 6.0, 0.29, 17.9], "350 to 400": [6.7, 0.277, 6.1, 0.29, 12.7], "400 to 450": [6.1, 0.281, 5.3, 0.28, 9.3], "450 to 500": [6.6, 0.262, 4.9, 0.27, 10.1], "500 to 550": [6.2, 0.254, 4.1, 0.24, 10.5], "550 to 600": [5.2, 0.265, 3.3, 0.24, 6.3], "600 to 650": [3.7, 0.236, 1.9, 0.23, 5.5], "650 to 700": [2.8, 0.294, 1.6, 0.23, 1.9], "700 to 750": [3.3, 0.218, 1.2, 0.2, 1.8], "750 to 800": [2.4, 0.132, 0.5, 0.12, 1.0], "800 to 850": [1.0, 0.051, 0.1, 0.05, 0.9], "850 to 900": [0.1, 0.031, 0.0, 0.02, 0.2]}}, "dielectric_response": {"method": "Perturbation theory in r²SCAN+rVV10 by our DFT code, on a shifted 2×2×2 mesh, with the ions' part from the harmonic modes at Γ. One soft mode can dominate that part in a cell, so these are medians over every cell.", "known_error": "These weren't themselves checked against measurements. In 356 oxide cells both constants were a median 2% above those of a method in VASP, whose static constant erred by about 25% against measured oxides. That one was 1.6 to 1.8 times too high for five of nine films with much La or Zr, and only 0.4 to 0.6 of the four highest measured constants, those of Nb₂O₅, SrTa₂O₆, LaLuO₃ and a bismuth borate.", "electronic_dielectric_constant": 3.98, "static_dielectric_constant": 17.2, "mean_born_charges_e": {"Ba": 2.82, "Hf": 4.75, "O": -2.43}}, "run_times": ["r²SCAN+rVV10 relaxation, perturbation theory with a field and Allen–Feldman sums in our DFT code, 6 runs (100 atoms): 828 to 992 s each on 16 vCPUs (AMD EPYC)."]}